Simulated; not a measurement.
{"formula": "Ti2Mo3Si4", "space_group": "P2_1/c", "property": "orbital make-up of the electronic states", "method": {"name": "r²SCAN, with Löwdin's projections of the states", "program": "our DFT code", "known_error": "In our tests on 61 crystals, our DFT code and VASP agreed within 0.05 eV on a centre and 1 point on a share nine times in ten, but another choice of orbitals often changes a share by 10 to 60% of itself, and typically moves a centre by 0.1 eV, or by 0.3 for an early metal's d and 0.7 for a metal's p."}, "notes": ["Our DFT code projects the states on free atoms' orbitals, made orthogonal by Löwdin's method, and our own script averages over energy, so counts and shares are approximate.", "A shell's centre is the mean energy of the middle 80% of its filled states, over all its element's atoms, and its marks are the means around their 10% and 90% points. Its count includes its share of the bonds, so a formally empty shell has one too.", "Energies are from the Fermi level, and states are counted down to −17 eV. A shell may have gaps between its marks, so its centre is a mean and needn't be a level. Weight in a distant band can pull a mark far out, and the centre too.", "Densities of states are of both spins, and are converged to about 5%, except beside narrow peaks and in dips. Those at the Fermi level are averaged over about 0.1 eV, so beside a steep edge they take in its tail.", "The rest of the states lies in shells that aren't named, such as most elements' outer s, or in no orbital, as between the atoms. Most metals' empty p shells aren't projected on, so their neighbours' counts and shares take in part of that weight."], "caution": "The crystal's structure or ground state is in some doubt; see the notes after the results.", "structure": {"cell": {"a": 6.562, "b": 6.632, "c": 6.419, "beta": 109.15}, "sites": [["Ti", "4e", 0.3078, 0.1682, 0.4365], ["Mo", "2a", 0, 0, 0], ["Mo", "4e", 0.2565, 0.6681, 0.2516], ["Si", "4e", 0.0086, 0.1318, 0.632], ["Si", "4e", 0.4192, 0.5365, 0.6452]], "relaxed_in": "r²SCAN", "starting_structure": "a calculated one from the Alexandria database"}, "values": {"filled_shells": {"Ti 3d": {"electrons_per_atom": 2.9, "centre_eV": -2.32, "lower_mark_eV": -5.5, "upper_mark_eV": -0.4}, "Mo 4d": {"electrons_per_atom": 5.6, "centre_eV": -3.12, "lower_mark_eV": -6.6, "upper_mark_eV": -0.7}, "Si 3p": {"electrons_per_atom": 2.8, "centre_eV": -4.23, "lower_mark_eV": -7.3, "upper_mark_eV": -2.1}}, "states_at_the_fermi_level_per_eV_per_atom": 0.66, "mean_states_per_eV_per_atom_in_ranges_from_the_fermi_level": {"−1.5 to 0 eV": 0.41, "−0.3 to 0 eV": 0.53, "0 to 0.3 eV": 0.74, "0 to 1.5 eV": 0.93}, "shares_at_the_fermi_level_percent": {"Mo 4d": 52, "Ti 3d": 36, "Si 3p": 7, "the rest": 5}, "states_at_the_fermi_level_per_eV_per_atom_of_its_element": {"Ti 3d": 1.06, "Mo 4d": 1.03, "Si 3p": 0.1}}, "ground_state": {"method": "r²SCAN", "program": "our DFT code", "energy_above_hull_meV_per_atom": 32, "magnetic_order": "none"}, "notes_on_the_results": {"notes": ["Within 1.5 eV of the Fermi level the density of states, per eV and atom and averaged over about 0.1 eV, is highest (1.20) at +0.80 eV. Within 1.5 eV of the Fermi level it is lowest (0.16) at −1.00 eV.", "The remaining notes are on the crystal's structure and ground state.", "Another structure of this formula, one built by analogy with a form of Lu₂Mo₃Si₄, in space group Pnma, lies 29 meV per atom below the crystal."]}, "run_times": {"this_property": ["Our DFT code, r²SCAN single point with density of states (18 atoms, 6×6×6 k-mesh, 1,210-point k-mesh for the density of states): 61 s on 16 vCPUs (AMD EPYC)."]}}